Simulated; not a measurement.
{"formula": "Y5ScIn6", "space_group": "Immm", "property": "optical response and colour of a metal", "method": {"name": "r²SCAN", "program": "dft", "known_error": "In our tests on 21 metals, its reflectance near 633 nm missed the measured one by 4 percentage points in the median, but by 19 to 28 in copper, TiN and AuAl₂, and in an earlier test by 38 in VN."}, "notes": ["The spectrum is that of independent particles, without local fields or spin–orbit coupling. The free electrons' damping isn't calculated, but taken as 0.1 eV. The transitions between bands are smeared by 0.1 eV, and their lifetimes, which would smooth peaks and dips, are left out.", "A reflectance is a flat surface's at normal incidence, and the colour is that of its mirror reflection in daylight. They and ε are means over polarisations. The film is free-standing and has that mean ε, and the sunlight is AM1.5G. The sphere is far smaller than the wavelength, and a value for a range is a mean over photon energy.", "The lowest plasmon is taken as the first energy at which ε₁ rises through zero with an ε₂ under 2, or under 5 if that zero is sharp. The strongest peak of energy loss can lie far higher. Over 8 eV ε₁ often grazes zero, so the plasmon can be many eV wide, and another zero could have counted. Its energy hasn't been tested against measurement."], "values": {"unscreened_plasma_energy_of_free_electrons_eV": 3.52, "least_unscreened_plasma_energy_over_polarisations_eV": 3.43, "polarisation_of_plasmon_and_onset": "none, as they are those of the mean ε", "lowest_plasmon_eV": 12.52, "interband_onset_eV": null, "reflectance_percent": {"450 nm": 60, "550 nm": 59, "633 nm": 59, "650 nm": 59}, "permittivity_at_633_nm": {"ε1": -2.5, "ε2": 25}, "interband_ε2": {"0.5 eV": 16, "0.75 eV": 21, "1 eV": 40, "1.25 eV": 42, "1.5 eV": 32, "2 eV": 25, "3 eV": 12, "5 eV": 6.2}, "plasmonic_quality_−ε1/ε2_at_633_nm": 0.1, "colour_CIELAB": {"L*": 82, "a*": 0, "b*": -1, "C*": 1}, "sunlight_absorbed_by_an_opaque_piece_percent": 40, "daylight_through_a_10_nm_film_percent": 19, "width_of_hyperbolic_range_eV": 0.0, "absorption_of_a_small_sphere_in_water_um2_per_um3": {"400 to 700 nm": 14, "700 to 1350 nm": 3.8}, "mean_interband_ε2_from_800_to_2500_nm": 32}, "structure": {"cell": {"a": 5.286, "b": 7.382, "c": 15.844}, "sites": [["Y", "2a", 0, 0, 0], ["Y", "4i", 0, 0, 0.3282], ["Y", "4j", 0.5, 0, 0.1643], ["Sc", "2d", 0.5, 0, 0.5], ["In", "4h", 0, 0.234, 0.5], ["In", "8l", 0, 0.2582, 0.1624]], "relaxed_in": "r²SCAN", "starting_structure": "a calculated one from the Alexandria database"}, "ground_state": {"method": "r²SCAN", "program": "dft", "energy_above_hull_meV_per_atom": 29, "magnetic_order": "none"}, "notes_on_the_results": {"notes": ["The free electrons' plasma energy is 3.52 eV (3.6 along a, 3.5 along b and 3.4 along c). The mean ε₁ first rises through zero at 0.56 eV, but with an ε₂ of 24 that is too damped to count as a plasmon. The lowest zero that is sharp, or has little loss, is the plasmon at 12.52 eV.", "Up to 8 eV, the mean ε₂ of the transitions between bands has local peaks of 45 at 1.2 eV and 7.5 at 5.8 eV. It is already over 1 at 0.3 eV, the lowest energy that is looked at, so no onset is given. A clear window, in which it stays under 1 just above the plasmon, is looked for only where the plasmon lies under 5 eV.", "The absorption of a small sphere of it in water has no strong, clear peak between 0.5 and 5 eV, but rises to 80 μm² per μm³ by 5 eV. The sphere's plasmon needs ε₁ near −3.5 and a small ε₂."]}, "run_times": {"this_property": ["r²SCAN single point with independent-particle optics (12 atoms, 192 k-points, 96-point k-mesh for the optics, 190 bands, k·p interpolation between the k-points): 3.2 min on 4 vCPUs (AMD EPYC)."]}}